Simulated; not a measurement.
{"formula": "Ba4CaSb3O12", "space_group": "Im-3m", "property": "Bader charges", "method": {"name": "r²SCAN, with Bader's analysis of the density", "program": "our DFT code", "known_error": "In our tests on over 100 crystals, our DFT code's and VASP's mean charges of an element differed by 0.01 e in the median, and by about 0.3 e at most, in perchlorates, where our DFT code's match a calculation with all the electrons."}, "notes": ["A Bader charge is not an oxidation state: in a salt it's usually smaller, and in an alloy it also counts how the atoms share the space.", "Our own script averages the atoms' charges, and gives any maximum of the density on a bond between two like atoms of a non-metal or metalloid to those atoms.", "Electrons between the atoms, as in an electride, count as an atom's unless the density has a maximum there.", "The values leave out spin–orbit coupling."], "caution": "The crystal's structure or ground state is in some doubt; see the notes after the results.", "structure": {"cell": {"a": 8.396}, "sites": [["Ba", "8c", 0.25, 0.25, 0.25], ["Ca", "2a", 0, 0, 0], ["Sb", "6b", 0, 0.5, 0.5], ["O", "12d", 0.25, 0, 0.5], ["O", "12e", 0.2679, 0, 0]], "relaxed_in": "r²SCAN", "starting_structure": "a calculated one from the Alexandria database"}, "values": {"mean_charges_e": {"Ba": 1.6, "Ca": 1.57, "Sb": 2.8, "O": -1.36}, "mean_basin_volumes_Å3": {"Ba": 22.6, "Ca": 10.6, "Sb": 9.8, "O": 13.8}}, "ground_state": {"method": "r²SCAN", "program": "our DFT code", "energy_above_hull_meV_per_atom": 45, "magnetic_order": "none"}, "notes_on_the_results": {"notes": ["The remaining notes are on the crystal's structure and ground state.", "The ground state's Fermi level lies about 1.3 eV above a gap of about 2.1 eV, with 1 electron between them for every 20 atoms.", "By the formula's charges, its Sb has a partly filled s shell, so in the real crystal those ions may split into two valences and open a gap. In our tests BaBiO₃, SrBiO₃ and BiO₂ were metals with one Bi site, but had gaps in lower forms with two."]}, "run_times": {"this_property": ["Our DFT code, r²SCAN single point with Bader charges (20 atoms, 7×7×7 k-mesh): 44 s on 4 vCPUs (Intel Xeon)."]}}